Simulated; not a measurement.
{"material": "HfO2 with Ca on 6.25% of the cation sites and W on 6.25% of the cation sites, stress-free", "series": ["Fluorite oxides with 2 Ca on cation sites and 2 W on cation sites, in a cell of 32 formula units, stress-free: the host changes", "HfO2 with 2 X on cation sites and 2 W on cation sites, in a cell of 32 formula units, stress-free: the element X changes", "HfO2 with n Ca on cation sites and n W on cation sites, in a cell of 32 formula units, stress-free: the number n changes"], "method": "Plane-wave PAW DFT in our DFT code, with static nuclei, in a neutral periodic cell of 32 formula units, Hf28Ca2W2O64. Structures were searched with the learned potential PET-MAD, which also proposed the steps, and relaxed on r²SCAN+rVV10's forces at the k-point (¼, ¼, ¼). Values in r²SCAN, PBEsol and LDA are each relaxed again in that functional, on its own lattice, and HSE06's are single points on the r²SCAN+rVV10 structures. Energies, gaps and charges are taken on four k-points that include Γ, after a search for lower electronic states, which also tries spin in the main method, and in the others if the gap is narrow. A gap is between the last filled and the first empty level there, a defect's included. The smooth cutoff is centred at 570 eV, or 510 eV in HSE06. The cell's edges are free and its angles held. The polar phase's long axis is a, its polar and spacer layers alternate along b, and its polar axis is c. Space groups are those of the pure oxides. The starting state was tested for a plateau by relaxing its atoms further, towards 0.001 eV/Å, and then its cell if they moved, and any fall of over 0.5 meV per formula unit was kept. The reversed states and any minimum on a route weren't tested so. The cations are in one fixed quasi-random arrangement. Coordinations are Hoppe's effective ones, with their weighted bond lengths. The dopants' and vacancies' sites aren't searched again in the reversed state, so it can differ in energy. Uniform reversal is a climbing elastic band on which the rows of anions along c are held in step, as is the ions' net shift along a and b. The atoms are otherwise free. A barrier is its top over the starting state. That top wasn't tested for a second unstable direction, so a lower way may lie beside it. The polarisation is half the charge that a reversal moves along c, by Berry phases. Those phases, and the images' and the reversed state's energies, are at (¼, ¼, ¼). The steepest slope is the field along c at which the band's own path would run downhill throughout. Nothing is relaxed in a field, so it only estimates the intrinsic coercive field. Real films switch by nuclei and moving walls, at lower fields. The free path holds no atoms, and its barrier depends on the cell's size. It was searched with PET-MAD, on which its way between the saddles rests. The other methods have only the saddle that is highest in the main one.", "known_errors": ["The checks against measurements give mean differences, for r²SCAN+rVV10 unless another method is named. Our marks were set beforehand. A value's is in brackets, and changes between compositions or stresses have to be within 50% of their size, with 80% going the right way.", "The polarisation by the tetragonal route, against spontaneous ones inferred from Y-doped HfO2 films: 12% off on 3 values (mark 20%). This met our marks.", "That polarisation, against √3 times the remanent one of (111) HfO2 films with Ce, Y or Zr: 2.1 times as large on 5 values (mark 20%); the changes are 46% off; 2 of 2 go the right way. This missed our marks. A remanent value counts only the part of a film that is polar and switches.", "The steepest slope of a uniform reversal's energy against its polarisation, on the route where it's least, against the coercive fields along c of (111) HfO2 films with Ce, Y or Zr: 7.7 times as large on 5 values (mark 50%). This missed our marks. Films switch by nuclei and moving walls.", "Barriers have no measured values. Other dopants weren't checked, nor the effects of vacancies or strain.", "VASP's r²SCAN+rVV10 differs by 4% on 22 barriers (of 74 meV per formula unit on average).", "In undoped crystals, on 24 barriers (of 106 meV per formula unit on average), the differences from the RPA are 5% for r²SCAN+rVV10, 7% for r²SCAN, 5% for PBEsol, 9% for LDA and 12% for HSE06.", "The free path is searched twice, the second time harder, and the lower sound one is kept. ", "Our DFT code warns that the Berry phases' mesh is coarse, but 2×2×4 k-points changed 15 polarisations by 0.3% at most.", "Another quasi-random arrangement of the dopants changed 48 uniform barriers by 11% on average, and 37 meV per formula unit at most."], "doubts": ["Some of these results are doubtful; see the notes after them."], "starting_state": {"r²SCAN+rVV10": {"a_b_c_A": [5.235, 5.027, 5.056], "volume_per_cation_site_A3": 33.26, "by_element": {"Ca": {"coordination": 6.7, "bond_A": 2.29, "bader_charge_e": 1.58}, "Hf": {"coordination": 6.7, "bond_A": 2.128, "bader_charge_e": 2.73}, "W": {"coordination": 6.3, "bond_A": 1.971, "bader_charge_e": 3.14}, "O": {"coordination": 3.3, "bond_A": 2.115, "bader_charge_e": -1.34}}, "mean_anion_shifts_from_fluorite_A": {"tetragonal_along_a": 0.351, "polar_along_c": 0.282, "antipolar_along_c": 0.28}}, "gap_eV": {"r²SCAN+rVV10": 2.88, "HSE06": 3.94}}, "uniform_reversal": {"by the tetragonal structure": {"motion": "The threefold oxygens go back through their fluorite sites, and the same layers end polar.", "barrier_meV_per_formula_unit": {"r²SCAN+rVV10": 48.8, "PBEsol": 46.5, "LDA": 49.1, "HSE06": 40.1}, "polarisation_uC_per_cm2": {"r²SCAN+rVV10": 53.3, "r²SCAN": 50.9, "PBEsol": 53.5, "LDA": 56.2}, "steepest_slope_as_a_field_there_and_back_MV_per_cm": {"r²SCAN+rVV10": [11.0, 12.5], "r²SCAN": [9.3, 9.1], "PBEsol": [11.4, 13.1], "LDA": [13.0, 15.0]}, "reversed_state's_energy_meV_per_formula_unit": {"r²SCAN+rVV10": -9.0, "r²SCAN": -9.1, "PBEsol": -8.6, "LDA": -8.6}, "r²SCAN+rVV10": {"band": "It began as a straight one by the undistorted tetragonal structure, since a band by way of the relaxed tetragonal minimum was higher.", "anions'_mean_travel_against_the_cations_A": 0.564, "effective_charge_of_an_anion_over_that_travel_e": -1.96, "images": {"charge_switched_uC_per_cm2": [0.0, 7.1, 14.7, 23.0, 31.2, 37.4, 49.3, 55.1, 68.2, 81.5, 91.4, 99.3, 106.6], "energy_meV_per_formula_unit": [0.0, 7.1, 23.7, 39.5, 47.5, 48.7, 42.8, 43.4, 47.8, 39.3, 17.9, -1.2, -9.0], "largest_force_left_eV_per_A": 0.05}}, "top": {"r²SCAN+rVV10": {"a_b_c_A": [5.224, 5.074, 5.054], "volume_per_cation_site_A3": 33.49, "by_element": {"Ca": {"coordination": 7.4, "bond_A": 2.341, "bader_charge_e": 1.59}, "Hf": {"coordination": 6.4, "bond_A": 2.123, "bader_charge_e": 2.73}, "W": {"coordination": 4.7, "bond_A": 1.876, "bader_charge_e": 3.12}, "O": {"coordination": 3.0, "bond_A": 2.103, "bader_charge_e": -1.34}}, "mean_anion_shifts_from_fluorite_A": {"tetragonal_along_a": 0.294, "polar_along_c": 0.079, "antipolar_along_c": 0.077}}, "gap_eV": {"r²SCAN+rVV10": 3.09, "HSE06": 4.16}}}, "with the layers changing roles": {"motion": "The spacer layers turn polar as the polar ones turn into spacers. Halfway is the Pbcn structure, or the tetragonal one where the antipolar shift vanishes.", "barrier_meV_per_formula_unit": {"r²SCAN+rVV10": 64.4, "r²SCAN": 38.2, "PBEsol": 62.6, "LDA": 108.8, "HSE06": 27.1}, "HSE06_along_the_band": {"about": "The r²SCAN+rVV10 top is image 8, where the start is 0. HSE06 was run on each inner image whose r²SCAN+rVV10 energy over the start is positive and exceeds 80% of HSE06's at that top, and its highest counts as its top. Its own path wasn't relaxed.", "energy_by_image_meV_per_formula_unit": {"2": 19.0, "3": 24.6, "4": 16.3, "5": -2.9, "6": -18.9, "7": -1.6, "8": 21.6, "9": 27.1, "10": 18.9}}, "another_way": "In r²SCAN+rVV10 this band keeps an antipolar shift halfway, as the Pbcn structure does. A second band to the same state, begun by the tetragonal structure, has a barrier of 55.1 meV per formula unit. So this route's other values aren't for the lowest way to that state.", "polarisation_uC_per_cm2": {"r²SCAN+rVV10": 53.7, "r²SCAN": 51.3, "PBEsol": 53.8, "LDA": 56.6}, "steepest_slope_as_a_field_there_and_back_MV_per_cm": {"r²SCAN+rVV10": [11.3, 12.5], "r²SCAN": [15.1, 15.2], "PBEsol": [11.1, 12.2], "LDA": [15.6, 14.2]}, "reversed_state's_energy_meV_per_formula_unit": {"r²SCAN+rVV10": -4.0, "r²SCAN": -4.1, "PBEsol": -3.7, "LDA": -3.3}, "antipolar_shift_near_halfway_A": {"r²SCAN+rVV10": 0.4, "r²SCAN": 0.4, "PBEsol": 0.4, "LDA": 0.36}, "r²SCAN+rVV10": {"anions'_mean_travel_against_the_cations_A": 0.568, "effective_charge_of_an_anion_over_that_travel_e": -1.96, "images": {"charge_switched_uC_per_cm2": [0.0, 10.3, 21.7, 32.9, 42.1, 50.0, 53.5, 57.6, 66.2, 74.8, 85.8, 97.4, 107.4], "energy_meV_per_formula_unit": [0.0, 12.7, 39.0, 57.8, 61.7, 57.3, 51.6, 57.9, 64.4, 58.9, 38.8, 9.3, -4.0], "largest_force_left_eV_per_A": 0.04}}, "top": {"r²SCAN+rVV10": {"a_b_c_A": [5.512, 5.006, 5.116], "volume_per_cation_site_A3": 35.29, "by_element": {"Ca": {"coordination": 6.3, "bond_A": 2.294, "bader_charge_e": 1.59}, "Hf": {"coordination": 5.8, "bond_A": 2.085, "bader_charge_e": 2.73}, "W": {"coordination": 5.4, "bond_A": 1.905, "bader_charge_e": 3.16}, "O": {"coordination": 2.8, "bond_A": 2.071, "bader_charge_e": -1.34}}, "mean_anion_shifts_from_fluorite_A": {"tetragonal_along_a": 0.476, "polar_along_c": -0.078, "antipolar_along_c": 0.307}}, "gap_eV": {"r²SCAN+rVV10": 3.3, "HSE06": 4.36}}}, "across the cation planes": {"motion": "The threefold oxygens go on through a plane of cations, by the Pbcm structure. That moves charge the opposite way to the other two routes.", "barrier_meV_per_formula_unit": {"r²SCAN+rVV10": 150.9, "r²SCAN": 162.9, "PBEsol": 152.5, "LDA": 150.2, "HSE06": 178.6}, "polarisation_uC_per_cm2": {"r²SCAN+rVV10": 68.1, "r²SCAN": 69.7, "PBEsol": 68.1, "LDA": 67.6}, "steepest_slope_as_a_field_there_and_back_MV_per_cm": {"r²SCAN+rVV10": [17.8, 17.7], "r²SCAN": [19.0, 18.5], "PBEsol": [18.4, 18.4], "LDA": [18.6, 19.0]}, "reversed_state's_energy_meV_per_formula_unit": {"r²SCAN+rVV10": 1.0, "r²SCAN": 1.2, "PBEsol": 0.6, "LDA": 0.4}, "r²SCAN+rVV10": {"anions'_mean_travel_against_the_cations_A": 0.698, "effective_charge_of_an_anion_over_that_travel_e": -2.03, "images": {"charge_switched_uC_per_cm2": [0.0, 8.2, 18.7, 32.4, 48.8, 67.4, 86.2, 102.8, 116.6, 127.7, 136.3], "energy_meV_per_formula_unit": [0.0, 10.3, 43.0, 92.6, 135.1, 150.7, 135.4, 95.8, 47.8, 12.2, 1.0], "largest_force_left_eV_per_A": 0.07}}, "top": {"r²SCAN+rVV10": {"a_b_c_A": [5.25, 4.978, 4.98], "volume_per_cation_site_A3": 32.54, "by_element": {"Ca": {"coordination": 6.3, "bond_A": 2.291, "bader_charge_e": 1.58}, "Hf": {"coordination": 6.3, "bond_A": 2.119, "bader_charge_e": 2.72}, "W": {"coordination": 5.7, "bond_A": 1.923, "bader_charge_e": 3.12}, "O": {"coordination": 3.0, "bond_A": 2.094, "bader_charge_e": -1.33}}, "mean_anion_shifts_from_fluorite_A": {"tetragonal_along_a": 0.365, "polar_along_c": 0.617, "antipolar_along_c": 0.617}}, "gap_eV": {"r²SCAN+rVV10": 2.83, "HSE06": 3.83}}}}, "easiest_uniform_route": {"r²SCAN+rVV10": "by the tetragonal structure", "r²SCAN": "with the layers changing roles", "PBEsol": "by the tetragonal structure", "LDA": "by the tetragonal structure", "HSE06": "with the layers changing roles", "note": "r²SCAN+rVV10 counts the second band with the layers changing roles. The other methods have only the first bands."}, "lowest_free_path_found": {"search": "PET-MAD relaxed 14 paths, towards 3 reversed states. The one that was kept, by its r²SCAN+rVV10 top, began as the route by the tetragonal structure, taken as a moving front. It has 3 high summits in PET-MAD, of which r²SCAN+rVV10 refined 1. No path began from the second, lower band with the layers changing roles, which might have led to a lower one.", "barrier_meV_per_formula_unit": {"r²SCAN+rVV10": 36.5, "PBEsol": 35.1, "LDA": 37.1, "HSE06": 26.2}, "r²SCAN+rVV10": {"barrier_eV_per_cell": 1.17, "barrier_over_the_lowest_uniform_one": 0.75, "rows_of_oxygen_at_the_top": {"under a fifth of the way": 1, "on their way": 7, "over four fifths of the way": 0}}, "top": {"r²SCAN+rVV10": {"a_b_c_A": [5.215, 5.079, 5.065], "volume_per_cation_site_A3": 33.54, "by_element": {"Ca": {"coordination": 7.3, "bond_A": 2.343, "bader_charge_e": 1.59}, "Hf": {"coordination": 6.4, "bond_A": 2.124, "bader_charge_e": 2.73}, "W": {"coordination": 4.8, "bond_A": 1.871, "bader_charge_e": 3.12}, "O": {"coordination": 3.1, "bond_A": 2.103, "bader_charge_e": -1.34}}, "mean_anion_shifts_from_fluorite_A": {"tetragonal_along_a": 0.295, "polar_along_c": 0.076, "antipolar_along_c": 0.075}}, "gap_eV": {"r²SCAN+rVV10": 3.04, "HSE06": 4.12}}}, "changes": {"from": "HfO2, stress-free", "the barrier to uniform reversal by the tetragonal structure, in meV per formula unit": {"r²SCAN+rVV10": -36.8, "r²SCAN": -39.5, "PBEsol": -33.3, "LDA": -29.8, "HSE06": -40.1, "methods_agree_on_the_sign": "yes"}, "the barrier to uniform reversal with the layers changing roles, in meV per formula unit": {"r²SCAN+rVV10": -28.4, "r²SCAN": -27.3, "PBEsol": -27.7, "LDA": -25.8, "HSE06": -24.9, "methods_agree_on_the_sign": "yes"}, "the barrier to uniform reversal across the cation planes, in meV per formula unit": {"r²SCAN+rVV10": -16.8, "r²SCAN": -19.1, "PBEsol": -18.0, "LDA": -16.0, "HSE06": -21.5, "methods_agree_on_the_sign": "yes"}, "the barrier on the lowest free path found, in meV per formula unit": {"r²SCAN+rVV10": -24.4, "PBEsol": -24.9, "LDA": -22.6, "methods_agree_on_the_sign": "yes among these, but there is no value in r²SCAN", "note": "The two paths lead to different reversed states, by different routes, which the methods can rank differently."}, "the polarisation that reverses by the tetragonal structure, in μC/cm²": {"r²SCAN+rVV10": -0.6, "r²SCAN": -1.3, "PBEsol": -0.9, "LDA": -0.7, "methods_agree_on_the_sign": "yes"}, "the polarisation that reverses across the cation planes, in μC/cm²": {"r²SCAN+rVV10": -0.1, "r²SCAN": 0.4, "PBEsol": 0.4, "LDA": 0.2, "methods_agree_on_the_sign": "too close to tell"}}, "r²SCAN+rVV10_structure_at_the_top_by_the_tetragonal_structure": {"cell_A": [[10.448, 0.0, 0.0], [0.0, 10.148, 0.0], [0.0, 0.0, 10.107]], "fractional_positions": {"Ca": "0.0075 0.0022 0.0168; 0.5062 0.4885 0.5150", "Hf": "0.0059 0.0029 0.5118; 0.9880 0.2476 0.2613; 0.0014 0.2465 0.7648; 0.9960 0.5030 0.0104; 0.0014 0.4983 0.5168; 0.9973 0.7511 0.2615; 0.9914 0.7490 0.7673; 0.2399 0.0122 0.2569; 0.2401 0.9981 0.7621; 0.2601 0.2396 0.0004; 0.2592 0.2433 0.5150; 0.2410 0.4987 0.7664; 0.2637 0.7590 0.0235; 0.2492 0.7490 0.5094; 0.5091 0.0101 0.0173; 0.5043 0.9966 0.5087; 0.5061 0.2482 0.2736; 0.4954 0.2442 0.7596; 0.5012 0.5104 0.0126; 0.5150 0.7519 0.2648; 0.7470 0.0086 0.2607; 0.7570 0.0008 0.7698; 0.7564 0.2495 0.0080; 0.7579 0.2457 0.5227; 0.7368 0.5016 0.2623; 0.7485 0.4984 0.7615; 0.7604 0.7621 0.0156; 0.7591 0.7380 0.5078", "W": "0.2309 0.4995 0.2662; 0.4880 0.7431 0.7575", "O": "0.1466 0.1495 0.1452; 0.1045 0.1388 0.3902; 0.1480 0.1186 0.6339; 0.1235 0.1398 0.8818; 0.0755 0.4051 0.1697; 0.1586 0.3922 0.3952; 0.1029 0.3706 0.6405; 0.1529 0.3864 0.9063; 0.1628 0.6251 0.1478; 0.0990 0.6319 0.3897; 0.1511 0.6203 0.6357; 0.0942 0.6284 0.8901; 0.1187 0.8697 0.1617; 0.1642 0.8959 0.4110; 0.0881 0.8780 0.6528; 0.1653 0.8757 0.8982; 0.3963 0.1518 0.1346; 0.3581 0.0954 0.3941; 0.3975 0.1197 0.6353; 0.3629 0.1021 0.8891; 0.3190 0.4044 0.1470; 0.3914 0.3435 0.3958; 0.3467 0.3646 0.6588; 0.4094 0.3570 0.9090; 0.4112 0.6517 0.1313; 0.3339 0.6021 0.3752; 0.3986 0.6286 0.6524; 0.3447 0.6126 0.8953; 0.3589 0.9030 0.1356; 0.4130 0.8386 0.4128; 0.3376 0.8590 0.6571; 0.4208 0.8500 0.8948; 0.6421 0.1326 0.1385; 0.6051 0.1205 0.3891; 0.6484 0.1055 0.6353; 0.6075 0.1490 0.8939; 0.5720 0.3972 0.1615; 0.6610 0.3636 0.3906; 0.6169 0.3586 0.6588; 0.6591 0.4096 0.9175; 0.6545 0.6300 0.1291; 0.6132 0.6309 0.3829; 0.6489 0.6324 0.6488; 0.5855 0.6532 0.8836; 0.6052 0.8854 0.1512; 0.6594 0.8816 0.4044; 0.5746 0.8668 0.6641; 0.6590 0.9057 0.9128; 0.8814 0.1325 0.1433; 0.8551 0.1100 0.3948; 0.9021 0.1248 0.6385; 0.8570 0.1315 0.8808; 0.8359 0.3754 0.1486; 0.9111 0.3537 0.4121; 0.8563 0.3739 0.6508; 0.9051 0.3677 0.8994; 0.9046 0.6319 0.1342; 0.8551 0.6055 0.3894; 0.8990 0.6225 0.6384; 0.8427 0.6206 0.8912; 0.8518 0.8714 0.1582; 0.9142 0.8541 0.4086; 0.8330 0.8683 0.6456; 0.8952 0.8658 0.8905"}}, "notes_on_the_results": {"doubts": ["In LDA the band with the layers changing roles turns sharply at its highest image, which thus wasn't climbing when the band ended. So that barrier is only that image's height, and may be no saddle's.", "In r²SCAN no saddle was found near the free path's top, so it has no value there."]}, "run_times": ["tighter r²SCAN+rVV10 relaxations of the phases in our DFT code, 13 runs (96 atoms): 54 to 130 s each on 8 vCPUs (AMD EPYC 9755).", "one route's r²SCAN+rVV10 relaxations and elastic bands in our DFT code, with starts and steps from PET-MAD, 5 runs (96 atoms): 1,028 to 1,210 s each on 8 vCPUs (AMD EPYC 9755).", "a search for paths with PET-MAD, and its r²SCAN+rVV10 saddles in our DFT code, 2 runs (96 atoms): 1,939 to 2,485 s each on 16 vCPUs (AMD EPYC 9755).", "r²SCAN+rVV10 single points in our DFT code, with a search for lower electronic states and Bader charges (96 atoms): 2,205 s on 8 vCPUs (AMD EPYC 9755).", "the phases, bands and saddle relaxed again in r²SCAN, in our DFT code, with steps from PET-MAD (96 atoms): 2,901 s on 8 vCPUs (AMD EPYC 9755).", "tighter r²SCAN relaxations of the phases in our DFT code (96 atoms): 417 s on 8 vCPUs (AMD EPYC 9755).", "r²SCAN single points in our DFT code, with a search for lower electronic states (96 atoms): 1,255 s on 8 vCPUs (AMD EPYC 9755).", "the phases, bands and saddle relaxed again in PBEsol, in our DFT code, with steps from PET-MAD (96 atoms): 1,703 s on 8 vCPUs (AMD EPYC 9755).", "tighter PBEsol relaxations of the phases in our DFT code (96 atoms): 265 s on 8 vCPUs (AMD EPYC 9755).", "PBEsol single points in our DFT code, with a search for lower electronic states (96 atoms): 251 s on 8 vCPUs (AMD EPYC 9755).", "the phases, bands and saddle relaxed again in LDA, in our DFT code, with steps from PET-MAD (96 atoms): 2,593 s on 8 vCPUs (AMD EPYC 9755).", "tighter LDA relaxations of the phases in our DFT code (96 atoms): 189 s on 8 vCPUs (AMD EPYC 9755).", "LDA single points in our DFT code, with a search for lower electronic states (96 atoms): 215 s on 8 vCPUs (AMD EPYC 9755).", "HSE06 single points in our DFT code, with a search for lower electronic states, 2 runs (96 atoms): 80 to 107 s each on one H100.", "r²SCAN+rVV10 single points in our DFT code, with a search for lower electronic states and Berry phases (96 atoms): 3,044 s on 8 vCPUs (AMD EPYC 9755).", "r²SCAN single points in our DFT code, with a search for lower electronic states and Berry phases (96 atoms): 2,615 s on 8 vCPUs (AMD EPYC 9755).", "PBEsol single points in our DFT code, with a search for lower electronic states and Berry phases (96 atoms): 1,217 s on 8 vCPUs (AMD EPYC 9755).", "LDA single points in our DFT code, with a search for lower electronic states and Berry phases (96 atoms): 808 s on 8 vCPUs (AMD EPYC 9755).", "r²SCAN+rVV10 single points in our DFT code, with a search for lower electronic states, 3 runs (96 atoms): 252 to 313 s each on 8 vCPUs (AMD EPYC 9755)."]}